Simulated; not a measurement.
{"formula": "GdPt", "space_group": "Pnma", "property": "relaxed structure and ground state", "method": {"name": "HSEsol", "program": "dft", "in_general": "The crystal is relaxed with density functional theory in a plane-wave PAW code, using HSEsol, a hybrid of PBEsol with a quarter of exact exchange at short range, with spin. DFT starts from a learned potential's guess (PET-MAD or PET-OMat) where that lies near the starting structure, and from the starting structure too where the guess goes far. A few collinear magnetic orders are tried wherever a moment survives, and the relaxation keeps the starting symmetry unless such an order lowers it. All this is at 0 K, for perfectly ordered crystals, without zero-point energy, spin–orbit coupling, a Hubbard U or long-range dispersion forces. Here r²SCAN relaxes each crystal first and searches its magnetic orders. HSEsol then relaxes it again on a coarser k-mesh, and its energy is corrected to the usual mesh by the change that r²SCAN shows between the two. In HSE06, where we tested it, that leaves an error of about 2 meV per atom in an insulator, and up to 20 in a metal. Where both functionals give a crystal no moments and a gap of over 0.15 eV, and r²SCAN shows that the coarser mesh displaces its structure, that is corrected in the same way.", "caveats": ["HSEsol keeps HSE06's screening length, which HSE06's authors chose partly by its agreement with 13 solids' measured band gaps."]}, "notes": ["HSEsol began from r²SCAN's result, and ran on a coarser k-mesh. Its energy is corrected to the usual mesh by the change that r²SCAN shows between the two, which in a metal leaves it uncertain by 5 to 20 meV per atom."], "values": {"volume_Å3_per_atom": 22.06, "density_g_per_cm3": 13.26, "formation_energy_eV_per_atom": -1.272, "band_gap_eV": 0.0, "magnetic_order": "ferromagnetic", "net_spin_moment_μB_per_formula_unit": 7.15, "largest_atomic_spin_moment_μB": 7.05}, "structure": {"cell": {"a": 7.039, "b": 4.52, "c": 5.546}, "sites": [["Gd", "4c", 0.1825, 0.25, 0.1406], ["Pt", "4c", 0.0426, 0.25, 0.6528]], "relaxed_in": "HSEsol", "starting_structure": "a measured one from the Crystallography Open Database", "before_relaxation": {"space_group": "Pnma", "cell": {"a": 7.164, "b": 4.458, "c": 5.574}, "sites": [["Gd", "4c", 0.185, 0.25, 0.144], ["Pt", "4c", 0.04, 0.25, 0.653]]}}, "measured": ["Measured at an unlisted temperature: a = 7.164 Å, b = 4.458 Å and c = 5.574 Å (Acta Crystallographica 14, 946, 1961; COD 2310168). The relaxed volume is 0.9% smaller. In the measured cell, the relaxed fractional coordinates put every atom within 0.03 Å of its measured place."], "notes_on_the_results": {"notes": ["Relaxed GdPt: space group Pnma, 8 atoms in the primitive cell, 22.06 Å³ per atom, 13.26 g/cm³", "Neighbours: Gd has 7 Pt at 2.88 to 3.01 Å and 8 Gd (4 at 3.70, 2 at 3.72 and 2 at 3.76 Å). Pt has 7 Gd at 2.88 to 3.01 Å and 2 Pt at 2.89 Å.", "Formation energy: −1.272 eV per atom, from ferromagnetic hcp Gd (space group P6_3/mmc) and fcc Pt (space group Fm-3m, ferromagnetic in the lowest state that our search found in HSEsol, unlike the real metal).", "Magnetism: undecided, since HSEsol can't rank its best parallel and opposed orders. The results here are for the one that is ferromagnetic, with a net moment of 7.15 μB per formula unit (μ₀M = 1.890 T). The moments within atomic spheres, whose radii are about 0.4 of each atom's shortest bond and so grow with it, are Gd 7.05, Pt −0.06 μB. r²SCAN searched the magnetic orders from 13 collinear starts, and its best with opposed spins was then relaxed in HSEsol too. In HSEsol that lies 2.6 meV per Gd above parallel spins, give or take 40 on these k-meshes, which is too little to rank them. In r²SCAN itself, the best order with opposed spins lies 4.0 meV per Gd above parallel spins.", "r²SCAN had relaxed the crystal to 22.61 Å³ per atom.", "Band gap (HSEsol): none, so it is a metal."]}, "run_times": {"this_calculation": ["r²SCAN single point, 9 runs (8 atoms, spin-polarised): from 11 s (90 k-points) to 32 s (180 k-points, light settings) on 4 vCPUs (AMD EPYC), summing to 2.6 min.", "r²SCAN single point, 13 runs (spin-polarised): from 10 s (16 atoms, 90 k-points, light settings) to 81 s (16 atoms, 96 k-points, light settings) on 16 vCPUs, summing to 6.4 min.", "r²SCAN relaxation, 3 runs (8 atoms, spin-polarised): from 16 s (200 k-points, 5 steps) to 50 s (480 k-points, 4 steps) on 16 vCPUs (AMD EPYC), summing to 1.7 min.", "HSEsol single point, 4 runs (8 atoms, 90 k-points, spin-polarised): 1.7 to 3.6 min each on 16 vCPUs (AMD EPYC), summing to 11 min.", "PBEsol+U single point, 4 runs (8 atoms, 18 k-points, spin-polarised): 5 to 6 s each on 4 vCPUs (AMD EPYC), summing to 22 s.", "PBEsol+U search for the lowest filling of the orbitals, 2 runs (8 atoms, 18 k-points, spin-polarised, light settings): 15 to 19 s each on 4 vCPUs (AMD EPYC).", "HSEsol relaxation, 2 runs (8 atoms, 90 k-points, spin-polarised, 6 steps): 9.0 to 18 min each on 16 vCPUs.", "Together these used 12 vCPU-hours."]}}